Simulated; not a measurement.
{"formula": "MnIn2Cl4", "space_group": "Pbam", "property": "refractive index and optical absorption", "method": {"name": "r²SCAN+U+rVV10 by independent particles, moved to HSE06's gap, without excitons, local fields, phonons or spin–orbit coupling", "program": "dft", "known_error": "We have no test on magnets, and in our tests on 54 other crystals with direct gaps over 1.2 eV, it missed the refractive index measured below the gap by 3% on average."}, "notes": ["In a magnet one shift for all transitions is crude, and those within an ion's own shell, which colour many such crystals, are missing.", "Spin–orbit coupling, which is left out, may change the gap and this spectrum.", "The onsets share the error of HSE06's gap. We have no test on such magnets, and in our tests on 44 magnetic insulators of 3d metals HSE06 missed the measured gap by 0.7 eV on average.", "Coordinates of k are in the reciprocal axes of the conventional cell.", "The remaining notes are on the crystal's structure and ground state.", "In our tests on five chlorides and bromides, the gap in r²SCAN with a U was up to 1.5 eV too narrow.", "r²SCAN+U+rVV10 can choose the wrong magnetic order, or give one to a crystal that really has none."], "caution": "Some of these results are doubtful; see the notes after them.", "values": {"refractive_index_at_long_wavelengths": 2.2, "electronic_permittivity": 4.83, "refractive_index_at_589_nm": 2.4, "refractive_index_at_589_nm_by_polarisation": {"along a": 2.29, "along b": 2.31, "along c": 2.59}, "birefringence_at_long_wavelengths": 0.078, "birefringence_at_589_nm": 0.3, "abbe_number": null, "onset_of_direct_absorption_at_1_per_μm_eV": 2.33, "onset_above_band_gap_eV": 0.41, "onset_of_direct_absorption_at_10_per_μm_eV": 3.63, "direct_absorption_at_589_nm_per_μm": 0.055, "efficiency_of_an_ideal_solar_cell_0.5_μm_thick_by_direct_absorption_percent": 13.3}, "structure": {"cell": {"a": 8.559, "b": 11.319, "c": 3.797}, "sites": [["Mn", "2a", 0, 0, 0], ["In", "4h", 0.0699, 0.332, 0.5], ["Cl", "4g", 0.1451, 0.8083, 0], ["Cl", "4h", 0.1713, 0.0808, 0.5]], "relaxed_in": "r²SCAN+U+rVV10 (U = 1.7 eV on Mn)", "starting_structure": "a calculated one from the Alexandria database"}, "ground_state": {"method": "r²SCAN+U+rVV10", "program": "dft", "energy_above_hull_meV_per_atom": 8, "magnetic_order": "antiferromagnetic"}, "notes_on_the_results": {"notes": ["Every transition is moved up by 0.39 eV, which makes the least direct gap 1.92 eV, as in HSE06. That is also its band gap.", "The transition across r²SCAN+U+rVV10's least direct gap, at the zone-boundary point k = (0, 0, 0.5), is forbidden or nearly so: its Kane energy 2|p|²/m is under 0.01 eV. The first transition at that point whose mean Kane energy is 1 eV or more lies 0.44 eV higher.", "Direct absorption that is under 1 per μm, but can still matter in a thick piece, begins at the least direct gap of 1.92 eV.", "Some polarisation reaches 1 per μm at 2.31 eV, and at 3.19 eV all of them do, a spread of 0.89 eV. By axis, it is first reached at 2.90 eV along a, 3.19 eV along b and 2.31 eV along c.", "Up to 9 eV, the mean ε₂, smoothed by 0.1 eV, has peaks of 1.4 at 2.7 eV, 5.7 at 4.3 eV and 4.7 at 6.6 eV.", "Light of 589 nm lies above the direct gap, so the index there is the real part of a complex one, which we haven't tested and which can change fast with the wavelength. The mean index rises by 0.2007 from 656 to 486 nm, for an Abbe number of 7.0, which doesn't count, since the crystal absorbs at or near those wavelengths.", "Sunlight (AM1.5G) offers 16.5 mA/cm² above the band gap of 1.92 eV, of which a film 500 nm thick on a mirror, with no reflection at its front, absorbs 9.0. With only the radiative loss of a perfect absorber with that gap, a film's efficiency would be 13.3%."]}, "run_times": {"this_property": ["HSE06 single point with band energies (14 atoms, 24 k-points, bands at 3 k-points, spin-polarised): 27 s on 16 vCPUs (AMD EPYC).", "PBEsol+U single point (14 atoms, 6 k-points, spin-polarised): 19 s on 4 vCPUs (Intel Xeon).", "HSE06 single point (14 atoms, 24 k-points, spin-polarised): 22 s on 16 vCPUs (AMD EPYC).", "r²SCAN+U+rVV10 single point with independent-particle optics (14 atoms, 120 k-points, 60-point k-mesh for the optics, 146 bands, k·p interpolation between the k-points, spin-polarised): 47 s on 16 vCPUs (AMD EPYC).", "r²SCAN+U+rVV10 single point with independent-particle optics (14 atoms, 120 k-points, 1 k-point for the optics, 36 empty bands, spin-polarised): 62 s on 16 vCPUs (Intel Xeon).", "Together these used 43 vCPU-minutes."]}}